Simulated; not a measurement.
{"material": "amorphous Al₄₉Si₃₄La₁₇ oxynitride with 8% N", "nominal_atomic_percent": {"Al": 18.8, "La": 6.52, "N": 4.93, "O": 56.69, "Si": 13.05}, "how_its_cells_were_made": "The learned potential PET-MAD-S 1.6 cooled 6 melts of about 100 atoms (starting temperature 3900 to 4400 K) at 85 to 96 K/ps, with its pressure corrected to DFT's, to 45% of their starting temperature, and then to 300 K in a few ps. VASP, in r²SCAN+rVV10 without spin, then relaxed each glass's atoms and volume at 0 K. Springs kept the hot anions from pairing. So fast a quench leaves more disorder than a real glass has, and the composition may really crystallise or unmix.", "cell": "Number 4 of 6. One cell's values scatter about the glass's.", "atoms_in_the_cell": {"Al": 18, "La": 7, "N": 5, "O": 56, "Si": 13}, "structure": {"method": "A learned potential's quench, last relaxed in r²SCAN+rVV10 by our DFT code.", "cubic_cell_side_angstrom": 10.759, "positions_angstrom": {"Al": [[3.75, 8.39, 3.82], [8.29, 4.65, 0.15], [1.41, 10.24, 2.7], [6.34, 5.91, 7.41], [7.73, 1.7, 10.24], [9.02, 1.96, 5.09], [3.58, 8.76, 0.92], [2.73, 2.22, 9.62], [7.91, 8.46, 6.41], [6.96, 9.1, 3.82], [10.37, 2.94, 9.18], [0.57, 0.86, 6.64], [5.97, 7.33, 10.0], [4.66, 0.29, 9.88], [10.14, 9.87, 4.59], [4.81, 10.67, 3.99], [7.9, 3.21, 7.57], [6.51, 0.61, 6.33]], "La": [[0.77, 4.62, 1.02], [9.11, 9.32, 0.85], [3.07, 9.64, 7.39], [9.15, 6.41, 3.36], [3.17, 5.47, 8.08], [5.15, 5.46, 1.76], [10.01, 6.35, 7.91]], "N": [[6.46, 0.59, 9.67], [6.9, 5.79, 10.51], [6.53, 4.23, 8.11], [9.01, 4.33, 1.77], [10.72, 2.9, 5.0]], "O": [[9.84, 0.5, 5.67], [6.46, 7.99, 5.21], [3.76, 9.66, 5.07], [5.29, 9.23, 3.08], [8.59, 9.05, 4.83], [10.47, 6.84, 5.52], [8.73, 2.32, 8.89], [2.32, 1.04, 6.47], [4.76, 3.82, 3.18], [2.26, 2.97, 3.3], [3.3, 2.99, 8.05], [4.23, 10.4, 0.7], [0.19, 2.38, 7.55], [3.78, 2.07, 0.31], [6.95, 5.8, 3.78], [7.23, 8.59, 9.73], [4.5, 4.56, 10.06], [8.72, 1.57, 0.93], [0.81, 9.26, 5.42], [8.43, 2.08, 3.49], [3.94, 2.82, 5.48], [2.8, 4.95, 4.7], [1.12, 0.68, 3.99], [9.26, 10.48, 9.54], [7.66, 1.99, 6.29], [0.52, 5.43, 3.3], [0.65, 10.4, 7.93], [10.75, 2.47, 2.32], [2.71, 9.0, 2.49], [7.85, 8.4, 2.42], [1.9, 0.56, 1.42], [6.97, 3.31, 10.63], [4.58, 6.85, 3.76], [1.9, 7.47, 7.02], [9.24, 4.15, 6.83], [10.67, 8.31, 9.47], [4.1, 1.05, 2.92], [2.71, 5.79, 2.09], [4.96, 9.49, 8.91], [2.22, 8.53, 10.61], [0.98, 4.79, 7.09], [7.8, 6.81, 7.1], [1.42, 6.14, 9.74], [3.14, 0.62, 9.06], [6.45, 0.03, 4.68], [2.1, 7.34, 4.34], [1.15, 2.86, 10.03], [7.03, 9.9, 7.28], [5.21, 6.79, 8.46], [4.8, 7.59, 0.54], [4.9, 0.97, 6.93], [10.51, 9.62, 2.84], [10.73, 7.18, 0.96], [9.73, 4.53, 9.8], [5.33, 5.73, 6.01], [9.41, 8.76, 7.39]], "Si": [[5.85, 6.52, 4.72], [3.46, 0.93, 1.45], [0.86, 2.26, 3.69], [6.08, 4.43, 9.72], [3.53, 3.59, 4.13], [0.98, 7.53, 10.48], [2.05, 5.86, 3.57], [10.14, 9.61, 8.54], [6.59, 9.85, 8.91], [1.08, 7.68, 5.62], [0.03, 3.67, 6.47], [3.61, 1.98, 6.8], [9.1, 2.66, 2.13]]}}, "density": {"method": "The volume that VASP's r²SCAN+rVV10 gave after the learned potential's quench.", "known_error": "It was 4% from the measured density (root mean square) in 45 oxide glasses and dense films.", "g_per_cm3": 3.72}, "thermal_conductivity": {"method": "Calculated by the harmonic theory of Allen and Feldman, in r²SCAN+rVV10 without spin, by our plane-wave PAW DFT code. That relaxed the cell's atoms again at its volume, to 0.003 eV/Å, and found its force constants by perturbation theory, at 500 eV and Γ. They were interpolated to 4×4×4 wavevectors, with the long-ranged forces of the Born charges. A mode's diffusivity sums its couplings to the others by the heat flux, and we gave that sum's delta function a Gaussian's standard deviation of 1.4 meV, which is four spacings of the lower half of the modes. The modes have Bose–Einstein statistics, and the structure is frozen at every temperature. Anharmonicity, the long free paths of sound waves, any electrons' heat and a film's interfaces are left out.", "known_error": "It usually reads low, and it failed its check on films. For about 55 bulk oxide glasses at room temperature, it gave a median 0.8 of the measured value, and 0.65 to 1.1 for eight in ten. About a quarter of those were measured as diffusivities, which we multiplied by our own heat capacities. For 19 oxide and nitride films the median was 0.8 too, but that range was 0.5 to 1.6, and it predicted the changes between one laboratory's films no better than assuming none. In–Zn and In–Ga–Zn oxides read 0.45 to 0.75, and no oxide of Hf or Zr could be checked. Other temperatures are nearly unchecked, and the cold values can be much lower still, as Si₃N₄'s was at 100 K.", "at_300_k_w_per_m_k": 0.872, "along_x_y_and_z_at_300_k_w_per_m_k": [0.879, 0.82, 0.917], "by_temperature_w_per_m_k": {"100 K": 0.389, "150 K": 0.568, "200 K": 0.702, "250 K": 0.799, "300 K": 0.872, "400 K": 0.968, "500 K": 1.02, "600 K": 1.06}}, "dielectric_response": {"method": "Perturbation theory in r²SCAN+rVV10 by our DFT code, on a shifted 2×2×2 mesh, with the ions' part from the harmonic modes at Γ. One soft mode can dominate that part in a cell.", "known_error": "These weren't themselves checked against measurements. In 356 oxide cells both constants were a median 2% above those of a method in VASP, whose static constant erred by about 25% against measured oxides. That one was 1.6 to 1.8 times too high for five of nine films with much La or Zr, and only 0.4 to 0.6 of the four highest measured constants, those of Nb₂O₅, SrTa₂O₆, LaLuO₃ and a bismuth borate.", "electronic_dielectric_constant": 3.04, "static_dielectric_constant": 10.6, "mean_born_charges_e": {"Al": 2.74, "La": 3.97, "N": -2.17, "O": -1.91, "Si": 3.14}}, "run_times": ["r²SCAN+rVV10 relaxation, perturbation theory with a field and Allen–Feldman sums in our DFT code (99 atoms): 390 s on 16 vCPUs (AMD EPYC)."]}